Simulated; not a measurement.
{"property": "binding of a point defect to a dislocation", "host": "GaP", "host_structure": "zinc-blende", "dislocation": "perfect screw dislocation", "burgers_vector": "1/2⟨110⟩, 3.86 Å long", "line": "⟨110⟩", "form": "glide set, reconstructed with a double period, which in r²SCAN lies 0.04 eV/Å above the lowest form found", "defect": "interstitial Cu", "series": ["Interstitials at the perfect screw dislocation (glide set) in GaP, by defect", "Interstitial Cu at the dislocations of GaP, by dislocation"], "definition": "The defect's energy in the perfect crystal less that at its best place found at the core, each over the same cell without it, so that a positive value means attraction. The defect is defined by the atoms added and removed, and may take any shape. The main value has the Fermi level at the middle of each method's own gap, and on each side the charge that HSE06 makes stable there, among those found. The cores' own bands keep their filling.", "cell": "A periodic cell of 576 atoms, 15.4 Å long along the line, has two straight dislocations of opposite sign. Each lies 19 Å from the nearest other, and the cell was strained to cancel its mean stress, except along the line. They were begun undissociated, and the cell is too small for widely split partials. One dislocation takes the defect.", "method": "Plane-wave PAW DFT in our DFT code, at 0 K, with no vibrations or spin–orbit coupling. Every run has a cutoff of 330 eV (the middle of its fade, and below the program's default for many elements) and Gaussian smearing of 0.01 eV. r²SCAN relaxed the structures, at its own lattice. The values in HSE06 and a dielectric-dependent r²SCAN hybrid (10.7% exact exchange, which is 1/ε∞ in r²SCAN) are single points on those. Each supercell's energy follows our DFT code's search for lower electronic states, magnetic ones included. The reference is a perfect supercell of 576 atoms with the same length along the line. Forces are under 0.02 eV/Å, at the k-point (¼, ¼, ¼). Charged cells have Kumagai and Oba's correction, with r²SCAN's static permittivity (a mean of 11.4), and the two cells are aligned by the potential at the atoms farthest from the cores. A charge counts only where our own test finds its carriers bound to the defect, and not spread through the cell or along a core. A carrier that only a hybrid's own relaxation would trap is missed.", "search": "At the core the learned potential PET-MAD made 96 relaxations, from unlike hollows and other places and from random leaps. At each charge of the main search another learned potential relaxed 76 starts. In 168 more in all, the interstitial had changed places with a near atom. DFT relaxed 23 structures: the lowest of those, and at other charges its own lowest and some with a bond opened. The perfect crystal was searched likewise, with 17 in DFT.", "known_errors": "This kind of calculation missed its small check against measurements. In Si, r²SCAN binds neutral O 44% and neutral B 90% more strongly than measured, and neutral Au 53% more weakly, though measurements average over sites. A weaker check of sites, mostly against images of nitride alloys, passed with 9 of 10: in eight cases in GaN, AlN and diamond (four from one experiment) r²SCAN puts the solute on the observed side of the core, as its size alone would, and in GaN it picks the dislocation that gathers more Al, but not the one that gathers more Mg. Binding energies in other hosts, and the charge levels, are unchecked. In 15 repeats, a cell with 1.8 times the atoms changed r²SCAN's binding by 0.025 eV (3%) on average, and by up to 0.08 eV (20%) for a charged dopant in GaAs. In 5, a longer line changed it by 0.016 eV (1%) on average. In 29 random cases, two searches from different seeds, one twice as wide and neither with exchanges of atoms, gave main values within 0.05 eV in 25. For a vacancy and an interstitial in SiC they differed by 0.6 and 0.7 eV (19 and 66%). In 6 cases the energy at some charge differed by over 0.1 eV, so the other charges and the levels are less sure. On 67 bindings in 14 semiconductors, r²SCAN in VASP differed by 0.024 eV (2%) on average, and at most by 0.18 eV (43%), for Cu in InP. That leaves out five in which VASP ended in another spin state, and those in which it gave no value. In 58 tests of r²SCAN, PBEsol and RPBE on small cells, these settings gave forces within 0.5% of those at 600 eV with the default cores.", "charge": {"at_the_core": -1, "in_the_perfect_crystal": 1}, "binding_energy_eV": {"r²SCAN": 1.22, "HSE06": 0.96, "dielectric-dependent r²SCAN hybrid": 1.17}, "agreement": "All find attraction. They span 0.26 eV, or 23% of their mean size.", "by_charge": {"+3": {"r²SCAN at the core": "leaves holes in a band", "r²SCAN in the perfect crystal": "leaves holes in a band"}, "+1": {"r²SCAN at the core": "2 P + 2 Ga at 2.16–2.54 Å, 0.0 μB", "r²SCAN in the perfect crystal": "4 P + 6 Ga at 2.39–2.79 Å, 0.0 μB", "binding_eV": {"r²SCAN": 0.89, "HSE06": 0.78}}, "0": {"r²SCAN at the core": "3 P at 2.23–2.38 Å, 1.0 μB", "r²SCAN in the perfect crystal": "4 P + 6 Ga at 2.39–2.79 Å, 1.0 μB", "binding_eV": {"r²SCAN": 1.94, "HSE06": 1.95}}, "−1": {"r²SCAN at the core": "2 P + 1 Ga at 2.17–2.59 Å, 0.0 μB", "r²SCAN in the perfect crystal": "3 P + 1 Ga at 2.17–2.33 Å, 0.0 μB", "binding_eV": {"r²SCAN": 2.76, "HSE06": 2.87}}, "−2": {"r²SCAN at the core": "changes the other dislocation's bonds, probably by passing carriers to it", "r²SCAN in the perfect crystal": "not calculated"}, "−3": {"r²SCAN at the core": "leaves electrons in a band", "r²SCAN in the perfect crystal": "leaves electrons in a band"}}, "charge_levels": {"about": "Transitions between the charges that count, in eV above the perfect crystal's valence edge, so with no shallow, hydrogen-like ones. HSE06 has only the charges that r²SCAN makes stable, or nearly so, in or near its gap, at the core or in the crystal. The core's are given only within the window in which the clean core stays neutral, as judged by the clean array's bands and by opening a bond to trap two carriers. Here it's narrowed by a deeper trap, which separate runs found by relaxing a guest's charged form without the guest.", "r²SCAN": {"crystal's_gap": 1.85, "in_the_perfect_crystal": {"+1/0": 1.69, "0/−1": 1.7}, "window": [0.16, 1.29], "at_the_core": {"+1/0": 0.64, "0/−1": 0.88}, "binding_eV_with_the_Fermi_level_at_the_window's_ends": [0.89, 1.95]}, "HSE06": {"crystal's_gap": 2.23, "in_the_perfect_crystal": {"+1/−1": 2.07}, "window": [0.4, 1.68], "at_the_core": {"+1/0": 0.99, "0/−1": 1.07}, "binding_eV_with_the_Fermi_level_at_the_window's_ends": [0.78, 2.09]}}, "by_place": {"about": "r²SCAN's binding at each unlike place that it relaxed, with the charge +1 there and in the perfect crystal.", "columns": ["x from the core's middle (Å)", "y", "the clean site's volume (% over the crystal's)", "nearest atoms", "binding (eV)"], "rows": [[0.4, -0.4, 2.7, "2 P + 2 Ga at 2.16–2.54 Å", 0.89], [-0.9, 0.1, 3.9, "3 P at 2.23–2.41 Å", 0.7], [0.5, 1.8, 4.4, "3 P + 3 Ga at 2.36–2.91 Å", 0.53], [-5.2, -0.9, 0.4, "4 P + 4 Ga at 2.32–2.85 Å", 0.25]]}, "structures_in_r²SCAN": {"about": "Of the main states. Atoms are given in Å from the guest, with z along the line, and at the core y normal to {111}. The crystal's nearest neighbours are 2.36 Å apart. An interstitial's clean site is the six nearest atoms of the clean cell. A Löwdin charge depends on its basis, and suits only a comparison of the two places.", "clean_core": {"period_ang": 7.71, "in_7.71_ang_of_line": {"rings_of_3_4_5_or_7_atoms": {"5": 4, "7": 8}, "atoms_without_their_four_usual_neighbours": {"Ga bonded to 1 Ga and 3 P": 2, "P bonded to 3 Ga and 1 P": 2}}, "shortest_and_longest_bonds_ang": {"Ga–P": [2.3, 2.52], "P–P": [2.3, 2.3], "Ga–Ga": [2.62, 2.62]}, "least_and_greatest_bond_angle_deg": [91, 127]}, "at_the_core": {"ang_from_the_core's_middle": 0.3, "clean_site's_Voronoi_volume_percent_over_the_crystal's": 2.7, "electron's_potential_energy_at_the_clean_site_over_the_far_atoms'_eV": -0.19, "nearest_atoms": "2 P + 1 Ga at 2.17–2.59 Å", "host_atoms_that_moved_over_0.3_bonds": 1, "Lowdin_charge_e": 0.7, "moment_added_to_the_cell_muB": 0.0, "charge_correction_eV": 0.07, "atoms": ["Cu 0.00 0.00 0.00", "P 0.35 -0.08 -2.14", "P 0.51 -0.33 2.10", "Ga 0.36 -2.40 0.93", "Ga -1.27 1.14 2.16", "Ga 2.51 0.81 1.79", "Ga 2.48 0.83 -2.11", "P -1.91 -2.99 0.33", "P -1.05 3.27 1.05", "P 3.62 0.04 -0.22", "P 1.49 -3.17 -0.96", "P -3.31 0.13 1.65", "Ga 0.33 -2.29 -2.90", "Ga -1.14 1.10 -3.40", "P -3.17 0.20 -2.32", "Ga -3.08 -2.13 -1.74", "Ga 1.17 3.98 0.53", "P 2.34 3.17 -1.54"]}, "in_the_perfect_crystal": {"nearest_atoms": "4 P + 6 Ga at 2.39–2.79 Å", "host_atoms_that_moved_over_0.3_bonds": 0, "Lowdin_charge_e": 0.88, "moment_added_to_the_cell_muB": 0.0, "charge_correction_eV": 0.06, "atoms": ["Cu 0.00 0.00 0.00", "P 0.00 -2.39 0.00", "P 2.26 0.80 0.00", "P -1.13 0.80 -1.95", "P -1.13 0.80 1.95", "Ga 2.28 -1.61 0.00", "Ga -1.14 -1.61 -1.97", "Ga 1.14 1.61 -1.97", "Ga -1.14 -1.61 1.97", "Ga 1.14 1.61 1.97", "Ga -2.28 1.61 0.00"]}}, "run_times": ["r²SCAN relaxation of the host alone in the dipole's cell, with a search for lower electronic states, in our DFT code (576 atoms): 46 s on one H200.", "a search of a defect's sites and shapes, with the learned potential PET-MAD, 2 runs (576 atoms): 351 to 889 s each on 16 vCPUs (AMD EPYC).", "r²SCAN relaxation of the defect in the dipole's cell, with a search for lower electronic states, in our DFT code, 23 runs (577 atoms): 57 to 173 s each on one H100.", "relaxations with a learned potential, and not DFT, 16 runs (577 atoms): 4 to 42 s each on one shared H100.", "r²SCAN relaxation of the host after the guest has left, in the dipole's cell, with a search for lower electronic states, in our DFT code, 5 runs (576 atoms): 43 to 72 s each on one H100.", "HSE06 single point of the defect in the dipole's cell, with a search for lower electronic states, in our DFT code, 3 runs (577 atoms): 112 to 122 s each on one H100.", "HSE06 single point of the host alone in the dipole's cell, with a search for lower electronic states, in our DFT code (576 atoms): 79 s on one H200.", "r²SCAN relaxation of carriers that the clean core traps, in the dipole's cell, with a search for lower electronic states, in our DFT code, 4 runs (576 atoms): 43 to 82 s each on one H200.", "HSE06 single point of carriers that the clean core traps, in the dipole's cell, with a search for lower electronic states, in our DFT code (576 atoms): 101 s on one H100.", "HSE06 single point of carriers that the clean core traps, in the dipole's cell, with a search for lower electronic states, in our DFT code, 2 runs (576 atoms): 78 to 92 s each on one H200.", "dielectric-dependent r²SCAN hybrid single point of the defect in the dipole's cell, with a search for lower electronic states, in our DFT code (577 atoms): 134 s on one H100.", "dielectric-dependent r²SCAN hybrid single point of the host alone in the dipole's cell, with a search for lower electronic states, in our DFT code (576 atoms): 114 s on one H200.", "r²SCAN relaxation of the host alone in the perfect supercell, with a search for lower electronic states, in our DFT code (576 atoms): 35 s on one H200.", "r²SCAN relaxation of the defect in the perfect supercell, with a search for lower electronic states, in our DFT code, 17 runs (577 atoms): 55 to 110 s each on one H100.", "HSE06 single point of the defect in the perfect supercell, with a search for lower electronic states, in our DFT code, 3 runs (577 atoms): 108 to 146 s each on one H100.", "HSE06 single point of the host alone in the perfect supercell, with a search for lower electronic states, in our DFT code (576 atoms): 79 s on one H200.", "dielectric-dependent r²SCAN hybrid single point of the defect in the perfect supercell, with a search for lower electronic states, in our DFT code (577 atoms): 135 s on one H100.", "dielectric-dependent r²SCAN hybrid single point of the host alone in the perfect supercell, with a search for lower electronic states, in our DFT code (576 atoms): 112 s on one H200."]}